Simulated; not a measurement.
{"formula": "RuTe2", "space_group": "Pnnm", "property": "lattice thermal conductivity", "of": {"temperature_K": 600}, "method": {"name": "the phonons' Boltzmann equation with three-phonon, four-phonon and isotope scattering, and wave-like tunnelling between branches, on forces from r²SCAN", "program": "The DFT code, phono3py 4.13 and FourPhonon 1.3, with our own scripts for the force constants", "known_error": "In our test of r²SCAN near 300 K on 44 crystals that are bonded in three dimensions, it lay typically 13% above single crystals' measured values and 50% above polycrystals', and one in ten was off by a factor of 2."}, "notes": ["The conductivity is a mean over directions, for the perfect lattice as it is at 0 K, whether or not that survives to this temperature.", "The force constants were fitted to the forces in 156 randomly displaced supercells, with Born charges found by perturbation theory with r²SCAN.", "The strongest bonds set the cubic forces' share, which says little of a loosely held atom.", "The carriers' medians are weighted by the heat that each mode carries, and that of the free path needn't be the product of the other two. These medians follow whichever modes still carry the heat, so more scattering can raise them.", "Branches are counted from the lowest at each wavevector.", "The phonons' mesh has 2,431 wavevectors, and a listed mode's share of the heat is that of all its equivalent wavevectors together. The modes nearest Γ also stand for the longer waves that the mesh misses, so their shares, and those of the lowest frequencies, depend on the mesh.", "Tunnelling between branches is in the conductivity, and is left out of the shares of the heat and of the medians.", "The grains' walls are taken to scatter every phonon. The values by axis within one grain have the bulk crystal's tunnelling.", "Wavevectors q are in the reciprocal axes of the conventional cell.", "The values leave out spin–orbit coupling."], "caution": "The crystal's structure or ground state is in some doubt; see the notes after the results.", "structure": {"cell": {"a": 5.334, "b": 6.441, "c": 4.039}, "sites": [["Ru", "2a", 0, 0, 0], ["Te", "4g", 0.2196, 0.3671, 0]], "relaxed_in": "r²SCAN", "starting_structure": "a measured one from the Crystallography Open Database"}, "values": {"conductivity_W_per_m_K": 12, "conductivity_by_axis_W_per_m_K": {"a": 11, "b": 10, "c": 13}, "isotopically_pure_conductivity_W_per_m_K": 12, "conductivity_in_100_nm_grains_W_per_m_K": 7.8, "conductivity_by_axis_within_one_100_nm_grain_W_per_m_K": {"a": 7.5, "b": 6.8, "c": 9.0}, "frequency_below_which_heat_is_carried_in_100_nm_grains_cm-1": {"50%": 94, "90%": 158}, "percent_of_heat_by_the_lowest_three_branches_in_100_nm_grains": 59, "lattice_thermal_diffusivity_mm2_per_s": 6.5, "isochoric_heat_capacity_MJ_per_m3_K": 1.77, "heat_carriers": {"median_free_path_nm": 34, "median_speed_km_per_s": 2.4, "median_lifetime_ps": 14, "percent_of_heat_capacity_that_carries_half_the_heat": 4.4}, "frequency_below_which_heat_is_carried_cm-1": {"50%": 80, "90%": 148}, "percent_of_heat_by_frequency_cm-1": {"0 to 40": 19, "40 to 60": 15, "60 to 80": 16, "80 to 100": 15, "100 to 120": 11, "120 to 140": 11, "140 to 160": 7, "160 to 180": 3, "over 180": 4}, "percent_of_heat_by_branch": {"1": 28, "2": 19, "3": 22, "4": 7, "5": 6, "6": 5, "7 to 18": 13}, "modes_that_carry_the_most_heat": [{"branch": 3, "at": "q = (1/13, 0, 0)", "equivalent_wavevectors": 2, "frequency_cm-1": 22, "speed_km_per_s": 4.6, "lifetime_ps": 160, "percent_of_heat": 1.4}, {"branch": 3, "at": "q = (0, 0, 1/17)", "equivalent_wavevectors": 2, "frequency_cm-1": 24, "speed_km_per_s": 4.9, "lifetime_ps": 110, "percent_of_heat": 1.1}, {"branch": 3, "at": "q = (0, 1/11, 1/17)", "equivalent_wavevectors": 4, "frequency_cm-1": 32, "speed_km_per_s": 4.8, "lifetime_ps": 65, "percent_of_heat": 1.0}, {"branch": 3, "at": "q = (0, 1/11, 0)", "equivalent_wavevectors": 2, "frequency_cm-1": 26, "speed_km_per_s": 5.4, "lifetime_ps": 86, "percent_of_heat": 1.0}, {"branch": 1, "at": "q = (1/13, 1/11, 1/17)", "equivalent_wavevectors": 8, "frequency_cm-1": 21, "speed_km_per_s": 2.7, "lifetime_ps": 97, "percent_of_heat": 0.9}, {"branch": 3, "at": "q = (1/13, 1/11, 1/17)", "equivalent_wavevectors": 8, "frequency_cm-1": 42, "speed_km_per_s": 5.0, "lifetime_ps": 28, "percent_of_heat": 0.9}, {"branch": 2, "at": "q = (1/13, 1/11, 0)", "equivalent_wavevectors": 4, "frequency_cm-1": 20, "speed_km_per_s": 3.0, "lifetime_ps": 120, "percent_of_heat": 0.7}, {"branch": 3, "at": "q = (1/13, 0, 1/17)", "equivalent_wavevectors": 4, "frequency_cm-1": 36, "speed_km_per_s": 5.1, "lifetime_ps": 38, "percent_of_heat": 0.7}], "heat_capacity_weighted_anharmonic_linewidth_percent_of_frequency": 0.52, "cubic_forces_at_classical_thermal_displacements_percent_of_harmonic": 17, "four_phonon_percent_of_heat_carrying_phonons_scattering": 9, "tunnelling_percent_of_conductivity": 1}, "ground_state": {"method": "r²SCAN", "program": "dft", "energy_above_hull_meV_per_atom": 0, "magnetic_order": "none"}, "notes_on_the_results": {"notes": ["The conductivity would be 13% higher without four-phonon scattering, and 2% lower in the relaxation-time approximation.", "Our own correction for the longest sound waves, which phono3py's mesh samples poorly, gives 5% of the conductivity.", "By the fitted force constants, the lowest optical mode at Γ is 105 cm⁻¹, moving the atoms mostly along c, with 62% of its kinetic energy on Te and 38% on Ru; and the lowest mode of the waves that double the cell, at q = (0, 1/2, 0), is 64 cm⁻¹, moving the atoms mostly along c, with 69% of its kinetic energy on Te and 31% on Ru.", "A separate calculation of its harmonic spectrum, by frozen waves, found no imaginary mode at its own wavevectors.", "The remaining notes are on the crystal's structure and ground state.", "Without spin–orbit coupling, a narrow gap in r²SCAN of a compound of Sb, Te, Hg or Tl can be too wide as well as too narrow."]}, "run_times": {"this_property": ["Drawing of randomly displaced supercells: 1 s on 4 vCPUs (Intel Xeon).", "r²SCAN single point, 154 runs: from 16 s (18 atoms, 12 k-points) to 60 s (24 atoms, 18 k-points) on 4 vCPUs (AMD EPYC), summing to 68 min.", "r²SCAN single point, 6 runs: from 13 s (30 atoms, 18 k-points) to 23 s (30 atoms, 3×3×3 k-mesh) on 16 vCPUs (AMD EPYC), summing to 1.7 min.", "r²SCAN DFPT permittivity and Born charges with their ground state (6 atoms, 160 k-points, further k-points of its own for the field's response): 44 s on 4 vCPUs (AMD EPYC 9R45).", "phono3py and FourPhonon, phonon Boltzmann transport with three-phonon scattering and randomly sampled four-phonon processes, after a fit of force constants to given forces (6 atoms, 2,431 three-phonon q-points): 5.4 min on 16 vCPUs (AMD EPYC).", "Together these used 6.5 vCPU-hours."]}}